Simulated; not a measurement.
{"formula": "Al2Mo3O12", "space_group": "Pbcn", "property": "point defect", "of": {"defect": "Mg on Al's site"}, "method": {"name": "HSE06 supercell at one k-point, with the atoms held where r²SCAN left them after a search in PBEsol, and corrected for its size", "program": "VASP 6.6.1, with our DFT code for the band gap and the permittivities, and pydefect 0.10.1 for the correction", "known_error": "Only two deep acceptors' levels were checked, which were 0.06 and 0.13 eV deeper than measured; it binds localised holes less deeply than our study in r²SCAN, by up to 2 eV in the widest gaps."}, "notes": ["Charges from +1 to −1 were calculated, in a supercell of 68 atoms whose images lie 9.0 Å apart. There, at one mean-value k-point, away from Γ, VASP relaxed eight defect structures with PBEsol, and then, with r²SCAN, the best at each charge that the defect held. A relaxation stops, often at its first step in the second functional, once it is predicted to gain under 4 meV more in the first or 8 meV in the second, and that gain is counted. One that runs out of steps may have up to 50 meV left. The size correction (after Kumagai and Oba) uses a static permittivity of 6.3 to 6.7 by axis.", "This Mg has no valence electron left to give once the defect's charge is −1, so at +1 the further holes are on the host's atoms, some of which may have formed a new bond. Only the nearest neighbours are listed, so longer bonds may be left out.", "In such a compound of Mo, HSE06's gap may be too wide as well as too narrow, and the levels' depths err with it.", "The remaining notes are on the crystal's structure and ground state.", "In a wide-gap oxide of Ti, V, Nb, Ta, Mo or W, the gap in r²SCAN is typically 0 to 15% below the measured edge of absorption, by our tests."], "caution": "Some of these results are doubtful; see the notes after them.", "structure": {"cell": {"a": 12.541, "b": 9.048, "c": 9.13}, "sites": [["Al", "8d", 0.1195, 0.2502, 0.0356], ["Mo", "4c", 0, 0.5242, 0.25], ["Mo", "8d", 0.1452, 0.1019, 0.3799], ["O", "8d", 0.0208, 0.1796, 0.4239], ["O", "8d", 0.0628, 0.3652, 0.8825], ["O", "8d", 0.0965, 0.4102, 0.1667], ["O", "8d", 0.1401, 0.0906, 0.9069], ["O", "8d", 0.1722, 0.1365, 0.1935], ["O", "8d", 0.2439, 0.1802, 0.4929]], "relaxed_in": "r²SCAN", "starting_structure": "a calculated one from the Materials Project"}, "values": {"host_band_gap_eV": 5.28, "stable_charges": null, "transition_levels": [{"charges": "+1/-1", "above_valence_band_eV": null, "below_conduction_band_eV": null}]}, "ground_state": {"method": "r²SCAN", "program": "our DFT code", "energy_above_hull_meV_per_atom": 0, "magnetic_order": "none"}, "notes_on_the_results": {"notes": ["VASP then ran HSE06 on three of the defect's structures and on the perfect cell, with the atoms held. Those are the states that were stable in r²SCAN or might become so, and the hybrid hasn't tested any other charge. The valence-band top is the perfect cell's highest level, moved by r²SCAN's step from its k-point to the true top, and the gap of 5.3 eV is HSE06's by our DFT code.", "As the Fermi level rises through the gap, the defect's charge seems to go from +1 to −1. (+1/−1) isn't settled: at a charge of 0, the study in r²SCAN, with self-interaction taken out, traps its hole, and the hybrid binds it less than that study does, and by under 0.6 eV if at all, on a structure from that study. Whatever that state's energy, the charges +1 and −1 cross 0.76 eV above the valence-band top and 4.52 eV below the conduction-band bottom, so the acceptor level is at least that deep. The charge of +1 may not be stable at all, since the state at a charge of 0 may lie lower.", "Counting from the valence-band top, the study from r²SCAN's energies, in the same gap, has (+1/0) unsettled at 0.38 eV; (0/−1) at 1.09 eV. That study's energy at a charge of 0 isn't plain r²SCAN's, whose self-interaction tends to spread a carrier. The trapped hole's energy is taken from its orbital, as calculated in the same structure without that carrier.", "At a charge of −1, it has 6 O at 2.01 to 2.05 Å, where Al had 6 O at 1.87 to 1.91 Å. At a charge of +1, it has 6 O at 1.94 to 2.23 Å, where Al had 6 O at 1.87 to 1.91 Å, and lies 0.3 Å off the site, and 2 O atoms have moved 0.8 to 1.0 Å off their sites.", "At a charge of +1, HSE06 leaves a force of 1.3 eV/Å, net of any in the perfect cell, on an atom, so that state might gain up to some tenths of an eV by relaxing. With self-interaction taken out, the study in r²SCAN traps a hole 1.09 eV from the valence-band top, at a charge of 0. Methods can differ by half an eV or more on such a carrier, even on one structure.", "These further numbers aren't settled. A state at a charge of 0 isn't counted, since a carrier is bound less than in r²SCAN with its self-interaction taken out. If it is counted, then by HSE06's own states, at +1, 0 and −1, the metastable (0/−1) lies 0.51 eV above the valence-band top."]}, "run_times": {"this_property": ["Our DFT code, r²SCAN single point (68 atoms, 8 k-points): 30 s on 4 vCPUs (Intel Xeon).", "Our DFT code, HSE06 single point with band energies (68 atoms, 4 k-points, bands at 2 k-points): 4.0 min on 32 vCPUs (AMD EPYC).", "Our DFT code, r²SCAN single point with band energies (68 atoms, 24 k-points, bands at 4 k-points): 24 s on 16 vCPUs (AMD EPYC).", "Our DFT code, r²SCAN DFPT Γ-point phonons, permittivity and Born charges with their ground state (68 atoms, 8 k-points, further k-points of its own for the field's response): 5.5 min on 16 vCPUs (AMD EPYC).", "pydefect, finite-size charge corrections, 20 runs: 2 to 5 s each on 4 vCPUs, summing to 58 s.", "Its runs, timed or not, include those on the perfect crystal, and the semilocal search for the defect's structures."]}}